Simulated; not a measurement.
{"formula": "Ti3RhIr2", "space_group": "Cmmm", "property": "plasma frequency and Fermi velocity", "method": {"name": "r²SCAN", "program": "The DFT code and BoltzTraP2 26.3.1", "known_error": "In our tests on 28 metals, its plasma frequencies missed the measured ones by 13% in the median and were mostly too high, most of all in the magnets Fe and FeSn, at 1.7 and 2.6 times the measured."}, "notes": ["BoltzTraP2 interpolated the bands from 9856 irreducible k-points. The sums over the Fermi surface are at 300 K, without spin–orbit coupling. The plasma frequency is Drude's, unscreened. All electrons are taken to have one mean free path λ, which isn't calculated. Correlations that make electrons heavier are left out."], "structure": {"cell": {"a": 4.143, "b": 12.43, "c": 6.901}, "sites": [["Ti", "4k", 0, 0, 0.2491], ["Ti", "8n", 0, 0.3336, 0.2495], ["Rh", "4i", 0, 0.1676, 0], ["Ir", "2b", 0.5, 0, 0], ["Ir", "2c", 0.5, 0, 0.5], ["Ir", "4j", 0, 0.1665, 0.5]], "relaxed_in": "r²SCAN", "starting_structure": "a calculated one from the Alexandria database"}, "values": {"plasma_frequency_eV": 5.16, "rms_fermi_velocity_1e5_m_per_s": 3.89, "resistivity_times_mean_free_path_1e-16_ohm_m2": 8.15, "lowest_plasma_frequency_eV": 4.6, "highest_plasma_frequency_eV": 6.03, "resistivity_times_mean_free_path_along_best_axis_1e-16_ohm_m2": 6.07, "resistivity_times_mean_free_path_along_worst_axis_1e-16_ohm_m2": 10.2}, "ground_state": {"method": "r²SCAN", "program": "dft", "energy_above_hull_meV_per_atom": 26, "magnetic_order": "none"}, "notes_on_the_results": {"notes": ["The plasma frequency is 6.03 eV along c, 4.73 along a and 4.60 along b, with a root mean square of 5.16. On their own k-mesh, these sums have 1.00 states per eV and atom at the Fermi level.", "The resistivity times λ is 6.07 × 10⁻¹⁶ Ω m² along c, 9.43 along a and 10.2 along b, with a harmonic mean of 8.15."]}, "run_times": {"this_property": ["r²SCAN single point with band energies, 25 runs (12 atoms, 240 k-points): from 10 s (bands at 88 k-points) to 37 s (bands at 896 k-points) on 16 vCPUs, summing to 11 min.", "BoltzTraP2, band interpolation and Boltzmann transport, 4 runs (12 atoms, 11 bands): from 7 s (88 irreducible k-points) to 23 s (1,367 irreducible k-points) on 4 vCPUs (AMD EPYC), summing to 52 s.", "BoltzTraP2, band interpolation and Boltzmann transport, 2 runs (12 atoms, 11 bands): 51 s (3,678 irreducible k-points) and 5.5 min (9,856 irreducible k-points) on 32 vCPUs.", "Together these used 6.4 vCPU-hours."]}}